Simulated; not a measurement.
{"formula": "Sr2PdAu2", "space_group": "C2/m", "property": "relaxed structure and formation energy", "method": {"name": "r²SCAN", "program": "dft", "known_error": "On alloys and other crystals with few anions or none in our tests, it missed measured formation enthalpies by 0.05 eV per atom and volumes by 1.5% on average. Its competing phases and elements may have used any of our builds. Put on one zero, their energies agreed within 0.13 meV per atom in nine of ten, but about one magnetic run in fifty ended in another state."}, "notes": ["A learned potential took the relaxation's first steps, and DFT finished it. No distortion of lower symmetry was looked for, except any that an order of spins or orbitals brings, so the crystal may be unstable against one.", "The values with spin–orbit coupling rest on a further run, with no atom moved. All the others leave it out.", "The hull is built from a list of measured and predicted phases of these elements, in the same method. Most of those were relaxed by a learned potential and then loosely by DFT, which in a few left the potential's cell as it was.", "In our tests the cohesive energies of 22 transition metals missed by 0.4 eV per atom on average, and a compound carries its elements' errors in proportion.", "The states at the Fermi level are averaged over about 0.1 eV.", "A label such as Sr1 counts that element's sites, in the structure's order.", "The formation energy is relative to fcc Sr (ferromagnetic in r²SCAN, unlike the real metal; the moments lower that metal by about 8 meV per Sr atom), fcc Pd (ferromagnetic in r²SCAN, unlike the real metal; the moments lower that metal by about 10 meV per Pd atom) and fcc Au.", "Our list of phases has no other structure of this formula, so none was compared."], "values": {"formation_energy_eV_per_atom": -0.749, "energy_above_hull_meV_per_atom": 18, "cohesive_energy_eV_per_atom": 3.66, "band_gap_eV": 0.0, "states_at_fermi_level_per_eV_per_atom": 0.34, "unenhanced_sommerfeld_coefficient_mJ_per_K2_per_mol_of_atoms": 0.8, "density_g_per_cm3": 8.43, "volume_Å3_per_atom": 26.62, "magnetic_order": "none", "formation_energy_with_spin_orbit_eV_per_atom": -0.745, "band_gap_with_spin_orbit_eV": 0.0, "states_at_fermi_level_with_spin_orbit_per_eV_per_atom": 0.34, "dimensions_of_bonding": 3, "is_polar": false, "nearest_neighbours_Å": {"Pd–Au": 2.69, "Sr–Pd": 3.17}, "neighbours": {"Sr1": "4 Pd (2 at 3.19, 1 at 3.49 and 1 at 3.54 Å) and 7 Au at 3.24 to 3.49 Å", "Sr2": "2 Pd at 3.17 Å and 6 Au (2 at 3.22, 2 at 3.31 and 2 at 3.33 Å)", "Pd": "3 Au (2 at 2.69 and 1 at 2.71 Å) and 6 Sr at 3.17 to 3.54 Å", "Au1": "2 Pd at 2.69 Å, 1 Au at 2.74 Å and 6 Sr at 3.22 to 3.37 Å", "Au2": "1 Pd at 2.71 Å, 1 Au at 2.90 Å and 7 Sr at 3.22 to 3.49 Å"}, "shortest_distances_of_other_pairs_Å": {"Sr–Sr": 4.0}, "lowest_mixture_of_other_formulas": [{"formula": "Sr3Au4", "space_group": "Immm", "share_of_atoms": 0.7, "formation_energy_eV_per_atom": -0.812, "structure_is_by_analogy": true}, {"formula": "SrPd2", "space_group": "Fd-3m", "share_of_atoms": 0.3, "formation_energy_eV_per_atom": -0.661, "structure_is_from": "the Materials Project"}], "energy_above_that_mixture_meV_per_atom": 18}, "structure": {"cell": {"a": 11.41, "b": 4.427, "c": 11.949, "beta": 118.08}, "sites": [["Sr", "4i", 0.0476, 0, 0.3591], ["Sr", "4i", 0.1968, 0, 0.1134], ["Pd", "4i", 0.2779, 0, 0.6864], ["Au", "4i", 0.3667, 0, 0.4176], ["Au", "4i", 0.4771, 0, 0.1095]], "relaxed_in": "r²SCAN", "before_relaxation": {"source": "a calculated one from the Alexandria database", "space_group": "C2/m", "cell": {"a": 11.494, "b": 4.475, "c": 12.019, "beta": 117.9}, "sites": [["Sr", "4i", 0.0476, 0, 0.3594], ["Sr", "4i", 0.1955, 0, 0.1133], ["Pd", "4i", 0.2784, 0, 0.6874], ["Au", "4i", 0.3667, 0, 0.4172], ["Au", "4i", 0.4748, 0, 0.1098]]}}, "notes_on_the_results": {"notes": ["The relaxed crystal is itself among the listed phases, one from Alexandria.", "No lower state came from starting with parallel spins."]}, "run_times": {"relaxation_and_ground_state": ["The learned potential PET-MAD, first guess at the structure, which DFT may not use (10 atoms): 12 s on 4 vCPUs (Intel Xeon).", "r²SCAN single point, 2 runs (10 atoms): 13 s (40 k-points, spin-polarised) and 15 s (135 k-points, light settings) on 4 vCPUs (AMD EPYC).", "r²SCAN single point, 3 runs (10 atoms): from 6 s (135 k-points, spin-polarised, light settings) to 14 s (400 k-points) on 16 vCPUs (AMD EPYC), summing to 26 s.", "r²SCAN relaxation, 2 runs (10 atoms): 9 s (180 k-points, 5 steps) and 23 s (400 k-points, 4 steps) on 16 vCPUs (AMD EPYC).", "r²SCAN single point with band energies (10 atoms, 200 k-points, bands at 277 k-points): 29 s on 16 vCPUs (AMD EPYC).", "r²SCAN single point with density of states (10 atoms, 100 k-points, 800-point k-mesh for the density of states): 18 s on 16 vCPUs (AMD EPYC).", "r²SCAN+SOC single point with density of states (10 atoms, 100 k-points, 800-point k-mesh for the density of states): 54 s on 16 vCPUs (AMD EPYC).", "Together these used 45 vCPU-minutes."]}}